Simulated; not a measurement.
{"formula": "KFe(CO)3(CN)3", "space_group": "R-3", "property": "one free layer's structure and bands, and the energy to peel it off the crystal", "method": {"name": "r²SCAN+rVV10, with HSE06 for the gap that is marked so", "program": "dft", "known_error": "In our tests its exfoliation energies lay within the wide scatter of measurements for three crystals and 35% under the one measurement for a fourth, the gaps of 11 monolayers were on average a fifth narrower than tunnelling spectra give on a substrate (which itself narrows them), and the ionisation energies of three dichalcogenides were within 0.15 eV of the usual values on a substrate, so that with the narrow gaps their affinities came out 0.4 to 0.6 eV too large, while wide-gap BN's ionisation energy was 1.5 eV too small. Those tests were all without HSE06."}, "notes": ["The layer's values leave out spin–orbit coupling.", "The shortest contact between the crystal's layers is O–O.", "The layer was relaxed with about 14 Å of vacuum between its images, keeping its symmetry, and wasn't tested for distortions or unstable vibrations. Its cell is converged to about 0.3% by its stress, with any steps made between relaxations in fixed cells.", "The space group and the ground state are the bulk crystal's, as are the sizes of the errors in the later notes, though their warnings about the method hold for the layer too.", "The remaining notes are on the crystal's structure and ground state.", "The gap in r²SCAN+rVV10 is typically 20 to 30% too narrow, by our tests."], "caution": "Some of these results are doubtful; see the notes after them.", "structure": {"free_layer": {"layer_group_in_its_standard_setting": "p-31m", "cell": {"a": 6.718, "b": 6.718, "gamma": 120.0}, "columns": ["element", "x", "y", "height_Å"], "atoms": [["K", 0.3333, 0.6667, 0.0], ["K", 0.6667, 0.3333, 0.0], ["Fe", 0.0, 0.0, -3.645], ["Fe", 0.0, 0.0, 3.645], ["C", 0.0, 0.2323, -4.545], ["C", 0.2323, 0.0, -4.545], ["C", 0.7677, 0.7677, -4.545], ["C", 0.0, 0.7745, -2.474], ["C", 0.2254, 0.2254, -2.474], ["C", 0.7745, 0.0, -2.474], ["C", 0.0, 0.2254, 2.474], ["C", 0.2254, 0.0, 2.474], ["C", 0.7745, 0.7745, 2.474], ["C", 0.0, 0.7677, 4.545], ["C", 0.2323, 0.2323, 4.545], ["C", 0.7677, 0.0, 4.545], ["O", 0.0, 0.3829, -5.062], ["O", 0.3829, 0.0, -5.062], ["O", 0.6171, 0.6171, -5.062], ["O", 0.0, 0.6171, 5.062], ["O", 0.3829, 0.3829, 5.062], ["O", 0.6171, 0.0, 5.062], ["N", 0.0, 0.638, -1.765], ["N", 0.362, 0.362, -1.765], ["N", 0.638, 0.0, -1.765], ["N", 0.0, 0.362, 1.765], ["N", 0.362, 0.0, 1.765], ["N", 0.638, 0.638, 1.765]], "relaxed_in": "r²SCAN+rVV10"}, "bulk_crystal": {"cell": {"a": 6.718, "c": 36.778}, "sites": [["K", "6c", 0, 0, 0.1674], ["Fe", "6c", 0, 0, 0.4011], ["C", "18f", 0.0044, 0.2278, 0.5671], ["C", "18f", 0.0118, 0.2384, 0.3768], ["O", "18f", 0.0229, 0.3957, 0.3633], ["N", "18f", 0.0043, 0.3647, 0.5479]], "relaxed_in": "r²SCAN+rVV10", "starting_structure": "a measured one from the Crystallography Open Database"}}, "values": {"exfoliation_energy_meV_per_Å2": 10.2, "exfoliation_energy_meV_per_atom": 14, "layer_band_gap_eV": 4.99, "layer_gap_is_direct": null, "layer_least_direct_gap_eV": 4.99, "layer_least_direct_gap_at": "M", "layer_band_gap_hse06_eV": 6.19, "layer_ionisation_energy_eV": 6.68, "layer_electron_affinity_eV": 1.69, "layer_magnetic_order": "none", "layer_thickness_between_outermost_nuclei_Å": 10.12, "layer_strain_when_freed_percent": 0.0, "layer_spacing_in_the_crystal_Å": 12.26, "shortest_contact_between_layers_Å": 3.12}, "ground_state": {"method": "r²SCAN+rVV10", "program": "dft", "energy_above_hull_meV_per_atom": 385, "magnetic_order": "none"}, "notes_on_the_results": {"notes": ["The layer's gap comes out indirect, with its valence top at a point 0.8 of the way from Γ to M and its conduction bottom at Γ, but by under 0.1 eV, too little for the method to settle.", "In HSE06, by the DFT code, at the same positions and without spin–orbit coupling, the layer's gap is 6.19 eV, direct or nearly so. If this gap lies between the filled and the empty d levels of Fe, HSE06 may overstate it, since in pyrite it sets such levels over 1 eV farther apart than GW does (Zhang and Jiang, 2021, Front. Chem. 9, 747972). The crystal's gap in HSE06 is 5.91 eV."]}, "run_times": {"this_property": ["r²SCAN+rVV10 single point, 10 runs (28 atoms): from 5 s (16 k-points, cell with vacuum) to 14 s (48 k-points) on 16 vCPUs (AMD EPYC), summing to 92 s.", "r²SCAN+rVV10 single point (28 atoms, 16 k-points, cell with vacuum): 22 s on 4 vCPUs (AMD EPYC).", "r²SCAN+rVV10 relaxation in a fixed cell (28 atoms, 16 k-points, cell with vacuum, 6 steps): 13 s on 16 vCPUs (Intel Xeon).", "r²SCAN+rVV10 single point with band energies, 2 runs (28 atoms, 16 k-points, cell with vacuum): 9 s (bands at 20 k-points) and 22 s (bands at 37 k-points) on 16 vCPUs (AMD EPYC).", "HSE06 single point with band energies (28 atoms, 9 k-points, bands at 3 k-points, cell with vacuum): 51 s on 32 vCPUs (Intel Xeon).", "HSE06 single point (28 atoms, 16 k-points): 12 s on 16 vCPUs (AMD EPYC).", "Together these used 68 vCPU-minutes."]}}